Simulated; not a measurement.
{"formula": "Cs3Na2CuF9", "space_group": "P-3m1", "property": "electric field gradients and quadrupole couplings", "method": {"name": "r²SCAN", "program": "dft", "known_error": "In our tests on 74 crystals, none a known magnet or with a U, 83 quadrupole couplings lay typically 10% from the measured ones, but small ones can be far off, and in four salts with nearly degenerate d orbitals Fe's Mössbauer splittings were mostly 1.6 to 3 times too large."}, "notes": ["The gradients are for atoms at rest. Vzz is the tensor's principal value of largest size. A coupling is the size of eQVzz/h, for the isotope's tabulated quadrupole moment Q (Stone, IAEA, INDC(NDS)-0833, 2021). A site's number counts its element's sites in the structure's order.", "The remaining notes are on the crystal's structure and ground state.", "Without a U, r²SCAN can turn an insulating oxide or halide with moments into a metal.", "r²SCAN can give a metal moments that are too large, or that the real one lacks, and can choose the wrong order."], "caution": "Some of these results are doubtful; see the notes after them.", "structure": {"cell": {"a": 6.136, "c": 7.685}, "sites": [["Cs", "1a", 0, 0, 0], ["Cs", "2d", "1/3", "2/3", 0.3244], ["Na", "2d", "1/3", "2/3", 0.8142], ["Cu", "1b", 0, 0, 0.5], ["F", "3e", 0.5, 0, 0], ["F", "6i", 0.146, 0.854, 0.6415]], "relaxed_in": "r²SCAN", "starting_structure": "a calculated one from the Alexandria database"}, "values": {"sites": {"Cs1": {"Vzz_1e21_V_per_m2": 1.46, "asymmetry": 0.27, "isotope": "133Cs", "quadrupole_coupling_size_MHz": 0.121, "highest_NQR_line_MHz": 0.026}, "Cs2": {"Vzz_1e21_V_per_m2": 1.04, "asymmetry": 0.01, "isotope": "133Cs", "quadrupole_coupling_size_MHz": 0.086, "highest_NQR_line_MHz": 0.018}, "Na": {"Vzz_1e21_V_per_m2": -0.35, "asymmetry": 0.32, "isotope": "23Na", "quadrupole_coupling_size_MHz": 0.881, "highest_NQR_line_MHz": 0.448}, "Cu": {"Vzz_1e21_V_per_m2": -0.64, "asymmetry": 0.12, "Vzz_axis": "towards a neighbouring F", "isotope": "63Cu", "quadrupole_coupling_size_MHz": 3.41, "highest_NQR_line_MHz": 1.71}, "F1": {"Vzz_1e21_V_per_m2": 14.2, "asymmetry": 0.15}, "F2": {"Vzz_1e21_V_per_m2": 15.3, "asymmetry": 0.0}}}, "ground_state": {"method": "r²SCAN", "program": "dft", "energy_above_hull_meV_per_atom": 28, "magnetic_order": "ferromagnetic"}, "notes_on_the_results": {"notes": ["By Löwdin's projections, Cu's d orbitals hold 8.78 electrons, and dxy + dx²−y² − (dxz + dyz)/2 − dz² is −0.02, with z along the axis of Vzz. These counts move charge from anions to cations, so they compare only between sites with like neighbours, and to about 0.03 electron. A positive imbalance makes Vzz more positive, but uneven p orbitals, which aren't counted, often outweigh it.", "At Cs1, Cs2, Na, F1 and F2, a coarser mesh of k-points may change the gradient by up to a quarter, or by 0.04 × 10²¹ V/m² where it is small.", "The gradients are those of the magnetic state, whose order, uneven filling of the orbitals or slight distortion can give a site a gradient or an asymmetry that the structure's symmetry forbids. Where it makes a site's atoms differ, the largest is given. Vzz runs from −0.64 to −0.60 at Cu, from −0.74 to +1.04 at Cs2, from −0.35 to +0.19 at Na, from +9.7 to +14.2 at F1 and from +14.6 to +15.3 at F2. An NQR line leaves out the hyperfine field of that order, which would split it.", "The remaining notes are on the crystal's structure and ground state.", "A distortion to a lower symmetry strains the crystal by up to 0.3% and shifts atoms by up to 0.09 Å, which is averaged out in the structure that is given.", "The ground state's Fermi level lies about 0.2 eV below a gap of about 1.8 eV, with 2 holes between them for every 30 atoms."]}, "run_times": {"this_property": ["r²SCAN single point with electric field gradients, 2 runs (60 atoms, spin-polarised): 5.2 min (60 k-points) and 15 min (120 k-points) on 16 vCPUs (Intel Xeon).", "r²SCAN single point (60 atoms, 100 k-points, spin-polarised): 7.7 min on 16 vCPUs (AMD EPYC).", "Together these used 7.5 vCPU-hours."]}}